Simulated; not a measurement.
{"title": "BH₂* → BH* + H*, at the two atoms of one dimer (Ge–BH₂ and Ge–H) on Ge(001)-2×1, strained by −1.5% in its plane", "sort": "decomposition of an adsorbed fragment", "process": "epitaxy on Ge from the vapour, or its doping, pretreatment or contamination", "equation": "BH₂* → BH* + H*", "surface": "Ge(001)-2×1, strained by −1.5% in its plane: rows of dimers, eight to a cell. It is clean but for the reacting site. The site is the two atoms of one dimer (Ge and Ge), of which the first bears BH₂ and the second H. In the equation, * marks a group on the surface.", "series": [{"series": "decomposition of an adsorbed fragment, as the strain changes (reaction: BH₂* → BH* + H*; crystal: Ge; face: (001)-2×1; cover of the other sites: none; other atom's group: H; at the two atoms of one dimer (Ge–BH₂ and Ge–H))", "what_changes": "the strain", "here": "strained by −1.5% in its plane"}, {"series": "decomposition of an adsorbed fragment, as the crystal changes (reaction: BH₂* → BH* + H*; face: (001)-2×1; cover of the other sites: none; site: the two atoms of one dimer; other atom's group: H; strain: strained by −1.5% in its plane)", "what_changes": "the crystal", "here": "Ge, at the two atoms of one dimer (Ge–BH₂ and Ge–H)"}, {"series": "decomposition of an adsorbed fragment, as the reaction changes (crystal: Ge; face: (001)-2×1; cover of the other sites: none; site: the two atoms of one dimer; other atom's group: H; strain: strained by −1.5% in its plane)", "what_changes": "the reaction", "here": "BH₂* → BH* + H*, at the two atoms of one dimer (Ge–BH₂ and Ge–H)"}], "method": {"slab": "The slab has 7 atomic layers, and was built, before its strain, at the bulk's r²SCAN+rVV10 lattice constants. Its lowest two layers are held, as is the underside's ending of H. The top's reconstruction and cover were chosen, and weren't tested against others. For this record DFT relaxed all but the 64 held atoms of the slab's 148 (BGe₁₁₂H₃₅), in a periodic cell of 15.76 by 15.76 Å at 90° (2.48 nm²) that is 25 Å high.", "dft": "Plane-wave PAW DFT in our DFT code, with a cutoff of 510 eV (around which the plane waves fade out), the single k-point (0.25, 0.25), Gaussian smearing of 0.02 eV and a dipole correction. Structures were converged on r²SCAN+rVV10's own forces, to 0.03 eV/Å unless a doubt says otherwise, by our optimiser, in which a learned potential only chooses the next point. Each energy is then a single point with a search for lower electronic states, magnetic ones included. The values in HSE06-D3(BJ), rev-vdW-DF2 and RPBE are such single points on r²SCAN+rVV10's structures, and not those methods' own minima or saddles. RPBE has no dispersion term, so can put a state that dispersion binds, as it does a large adsorbed molecule, far too high.", "search": "Paths were searched with the potential PET-MAD (PET-MAD-S 1.6, learned from r²SCAN without spin), with D3(BJ) added. From 13 choices of reacting atoms it relaxed 112 poses with the bonds half made, tried to climb from 16 of them to saddles, and drove the bonds from 26 other starts, and found 4 paths, repeats included. The choices were of these sorts: the group's H moves to a surface Ge atom that is two bonds from its site, and its B atom bonds to a surface Ge atom that is bonded to its site; the group's H moves to a surface Ge atom that is two bonds from its site, and its B atom bonds to a surface Ge atom that is two bonds from its site; the group's H moves to a surface Ge atom that is two bonds from its site, and its B atom bonds to a surface Ge atom that is three or more bonds from its site; the group's H moves to a surface Ge atom that is three or more bonds from its site, and its B atom bonds to a surface Ge atom that is bonded to its site; the group's H moves to a surface Ge atom that is three or more bonds from its site, and its B atom bonds to a surface Ge atom that is two bonds from its site; the group's H moves to a surface Ge atom that is three or more bonds from its site, and its B atom bonds to a surface Ge atom that is three or more bonds from its site. One of the lowest paths was then tried in DFT. Each saddle has a negative curvature in DFT, and was followed down on both sides. A lower path, or another reaction altogether, may exist.", "zero_point_terms": "They are harmonic, from the vibrations of 12 atoms at and around the reacting bonds, with all the others held. Each is for r²SCAN+rVV10's own states, and needn't suit a method whose value is between others."}, "known_errors": ["This sort of step missed our check against measurements. Against a barrier that we estimated from the measured lifetime of SiH₃ on Si(001) and an assumed prefactor, with zero-point terms added and the lowest of our mechanisms, r²SCAN+rVV10 was 0.34 eV too low (36% of its size). On the same structures the error was 0.34 eV (37%) in HSE06-D3(BJ), 0.53 eV (56%) in rev-vdW-DF2, 0.40 eV (43%) in RPBE.", "In 94 random steps of this kind, a second search with two to four times the tries found a path more than 0.1 eV lower, or one with no barrier, in 6, where barriers averaged 1.0 eV. Six slower ones hadn't ended, and neither search can find a mechanism that wasn't among its routes.", "On our structures, mostly of non-metals, VASP's single points repeated 133 of r²SCAN+rVV10's barriers to 0.008 eV on average (1% of their mean size), and 159 reaction energies to 0.012 eV (1%). A finer k-mesh moved such values by under 0.01 eV on average (under 1%), and by 0.17 eV at most.", "Energies are electronic ones, extrapolated to no smearing, with no zero-point, thermal or entropy terms and no spin–orbit coupling. They hold for this slab and coverage, and the slab's size wasn't varied for this case."], "doubts": ["Some of these results are doubtful; see the notes after them."], "reacting_bonds": {"site_and_mechanism": "the group's H moves to a surface Ge atom that is three or more bonds from its site, and its B atom bonds to a surface Ge atom that is two bonds from its site", "bonds_to_form": ["H147–Ge10", "B146–Ge15"], "bonds_to_break": ["B146–H147"]}, "outcome": "Two saddles were found on the path.", "values": [{"quantity": "barrier", "definition": "The energy of saddle 1 less that of the surface before the step. It's the path's largest rise from a minimum to a later saddle.", "eV": {"r²SCAN+rVV10": 1.91, "HSE06-D3(BJ)": 2.07, "rev-vdW-DF2": 1.76, "RPBE": 1.83}, "agreement": "The slab's 3 methods with dispersion span 0.31 eV, or 16% of r²SCAN+rVV10's value.", "zero_point_term_to_add_eV": {"r²SCAN+rVV10": -0.13}}, {"quantity": "reverse barrier", "definition": "The energy of saddle 1 less that of the path's end. It's the largest such rise on the way back from the path's end.", "eV": {"r²SCAN+rVV10": 1.54, "HSE06-D3(BJ)": 1.49, "rev-vdW-DF2": 0.99, "RPBE": 1.07}, "agreement": "The slab's 3 methods with dispersion span 0.55 eV, or 36% of r²SCAN+rVV10's value.", "zero_point_term_to_add_eV": {"r²SCAN+rVV10": -0.1}}, {"quantity": "reaction energy", "definition": "The energy of the path's end less that of the surface before the step. It's negative where the step releases energy. The product is the minimum in which this path ends, relaxed again from a start with unpaired spins, and may not be the lowest.", "eV": {"r²SCAN+rVV10": 0.37, "HSE06-D3(BJ)": 0.58, "rev-vdW-DF2": 0.77, "RPBE": 0.76}, "agreement": "The slab's 3 methods with dispersion agree on the sign, and span 0.40 eV, or 108% of r²SCAN+rVV10's value. RPBE, without dispersion, has the same sign as r²SCAN+rVV10.", "zero_point_term_to_add_eV": {"r²SCAN+rVV10": -0.03}}, {"quantity": "reaction energy to the lowest product found", "definition": "The same equation's energy, to the lowest product of a separate search over sites and conformers, which was built by rule and relaxed by DFT. No path to that product was calculated. This case's series take this value. Its route or site, before it relaxed: the group's B atom bridges to a Ge atom of the next dimer along the row, and what it loses takes that dimer's other atom. In it Ge15 is bonded to B146, Ge16, Ge31 and Ge27; Ge16 is bonded to H147, Ge28, Ge32 and Ge15; B146 is bonded to H148, Ge11, Ge15 and Ge27; H147 is bonded to Ge16.", "eV": {"r²SCAN+rVV10": -0.05, "HSE06-D3(BJ)": 0.08, "rev-vdW-DF2": 0.17, "RPBE": 0.15}, "agreement": "The slab's 3 methods with dispersion disagree on the sign, and span 0.22 eV. RPBE, without dispersion, has the opposite sign to r²SCAN+rVV10."}], "rate_constants": {"about": "log₁₀ of rates in s⁻¹ over one saddle at one site, by harmonic transition-state theory. Each takes its method's energies, and r²SCAN+rVV10's quantum vibrations of the atoms that the zero-point terms cover, with those under 50 cm⁻¹ raised to that. The spread is that of the methods with dispersion. It isn't the whole error, since tunnelling, other paths, anharmonic motion and the other atoms' entropy are left out. None is given where a barrier is too low for the theory, or from a molecule that the method binds by under 3kT. They haven't been checked against measurements, and aren't rates of growth or etching.", "tables": [{"of": "From the surface before the step over saddle 1.", "rates": [{"celsius": 300, "log10_per_second": {"r²SCAN+rVV10": -2.7, "HSE06-D3(BJ)": -4.2, "rev-vdW-DF2": -1.4, "RPBE": -2.0}, "spread_in_decades": 2.8}, {"celsius": 400, "log10_per_second": {"r²SCAN+rVV10": -0.4, "HSE06-D3(BJ)": -1.6, "rev-vdW-DF2": 0.8, "RPBE": 0.3}, "spread_in_decades": 2.4}, {"celsius": 500, "log10_per_second": {"r²SCAN+rVV10": 1.4, "HSE06-D3(BJ)": 0.4, "rev-vdW-DF2": 2.4, "RPBE": 1.9}, "spread_in_decades": 2.0}]}, {"of": "Backwards from the path's end over saddle 1.", "rates": [{"celsius": 300, "log10_per_second": {"r²SCAN+rVV10": 0.8, "HSE06-D3(BJ)": 1.3, "rev-vdW-DF2": 5.7, "RPBE": 4.9}, "spread_in_decades": 4.9}, {"celsius": 400, "log10_per_second": {"r²SCAN+rVV10": 2.7, "HSE06-D3(BJ)": 3.1, "rev-vdW-DF2": 6.9, "RPBE": 6.3}, "spread_in_decades": 4.2}, {"celsius": 500, "log10_per_second": {"r²SCAN+rVV10": 4.2, "HSE06-D3(BJ)": 4.5, "rev-vdW-DF2": 7.8, "RPBE": 7.3}, "spread_in_decades": 3.6}]}]}, "states": {"about": "All of these are r²SCAN+rVV10's, unless a key names another method. An atom's number is its place in the cell, and a bonded neighbour is any atom within about 1.3 times the sum of the covalent radii, which at a saddle can be a mere contact. Energies count from the surface before the step, with any arriving gas far away. An imaginary wavenumber is from DFT's curvature along a direction that the optimiser's model gave, so its size is a lower limit. Stiff vibrations are the harmonic ones above 1300 cm⁻¹, of the atoms around the reacting bonds alone. Bader's charges are left out where their basins were doubtful, and on a slab with covalent bonds between like atoms, where their signs can mislead. Löwdin's are on another scale, and are too positive by the electrons that their orbitals miss, as their mean shows. Atoms' moments are Hirshfeld's. A slab's gap and edges are those of the whole thin slab at its k-points, surface states and underside included, so they aren't the material's own. Those points omit Γ, so they can overstate even the slab's gap, and serve only to compare states. The dipole is the whole cell's, and is positive where its positive end is on top.", "in_order": [{"state": "the surface before the step", "is": "a minimum", "energy_eV": 0.0, "lengths_Å": {"H147–Ge10": 4.06, "B146–Ge15": 3.02, "B146–H147": 1.2}, "stiff_vibrations_per_cm": [2487, 2608], "bonded_neighbours_Å": {"Ge10": "Ge22 2.43, Ge26 2.43, Ge9 2.52", "Ge15": "Ge27 2.42, Ge31 2.43, Ge16 2.53", "B146": "H147 1.20, H148 1.20, Ge11 2.01, Ge27 2.27", "H147": "B146 1.20"}, "loewdin_charges_e": {"Ge10": 0.21, "Ge15": 0.25, "B146": -0.45, "H147": 0.07, "mean of all atoms": 0.03}, "gap_eV": {"r²SCAN+rVV10": 0.83, "HSE06-D3(BJ)": 1.2}, "band_edges_from_the_vacuum_eV": {"r²SCAN+rVV10": {"highest_filled": -5.16, "lowest_empty": -4.33}, "HSE06-D3(BJ)": {"highest_filled": -5.28, "lowest_empty": -4.08}}, "dipole_e_Å": -0.17}, {"state": "the path's start", "is": "a minimum", "energy_eV": 0.0, "lengths_Å": {"H147–Ge10": 4.07, "B146–Ge15": 3.0, "B146–H147": 1.2}}, {"state": "saddle 1", "is": "a saddle", "energy_eV": 1.91, "lengths_Å": {"H147–Ge10": 1.7, "B146–Ge15": 3.61, "B146–H147": 2.03}, "angles_deg": {"B146–H147–Ge10": 151, "H147–B146–Ge15": 138}, "imaginary_wavenumber_per_cm": 696, "stiff_vibrations_per_cm": [2686], "bonded_neighbours_Å": {"Ge10": "H147 1.70, Ge26 2.40, Ge22 2.43, Ge9 2.85", "Ge15": "Ge31 2.41, Ge27 2.45, Ge16 2.51", "B146": "H148 1.19, Ge11 1.98, Ge27 2.18", "H147": "Ge10 1.70"}, "loewdin_charges_e": {"Ge10": 0.07, "Ge15": 0.22, "B146": -0.26, "H147": -0.04, "mean of all atoms": 0.03}, "gap_eV": {"r²SCAN+rVV10": 0.58, "HSE06-D3(BJ)": 0.89}, "dipole_e_Å": -0.1}, {"state": "intermediate 1", "is": "a minimum", "energy_eV": 1.07, "lengths_Å": {"H147–Ge10": 1.55, "B146–Ge15": 3.36, "B146–H147": 3.97}}, {"state": "saddle 2", "is": "a saddle", "energy_eV": 1.17, "lengths_Å": {"H147–Ge10": 1.55, "B146–Ge15": 2.69, "B146–H147": 4.31}, "angles_deg": {"B146–H147–Ge10": 104, "H147–B146–Ge15": 138}, "imaginary_wavenumber_per_cm": 107, "stiff_vibrations_per_cm": [2020, 2674], "bonded_neighbours_Å": {"Ge10": "H147 1.55, Ge26 2.44, Ge22 2.45, Ge9 2.58", "Ge15": "Ge31 2.47, Ge27 2.51, Ge16 2.54", "B146": "H148 1.19, Ge11 1.97, Ge27 2.07", "H147": "Ge10 1.55"}, "loewdin_charges_e": {"Ge10": 0.06, "Ge15": 0.23, "B146": -0.3, "H147": -0.03, "mean of all atoms": 0.03}, "gap_eV": {"r²SCAN+rVV10": 0.27, "HSE06-D3(BJ)": 0.52}, "dipole_e_Å": -0.19}, {"state": "the path's end", "is": "a minimum", "energy_eV": 0.37, "lengths_Å": {"H147–Ge10": 1.54, "B146–Ge15": 2.05, "B146–H147": 4.45}, "stiff_vibrations_per_cm": [2049, 2586], "bonded_neighbours_Å": {"Ge10": "H147 1.54, Ge22 2.44, Ge26 2.44, Ge9 2.52", "Ge15": "B146 2.05, Ge16 2.49, Ge31 2.53, Ge27 2.57", "B146": "H148 1.20, Ge15 2.05, Ge11 2.05, Ge27 2.17", "H147": "Ge10 1.54"}, "loewdin_charges_e": {"Ge10": 0.09, "Ge15": 0.17, "B146": -0.46, "H147": -0.01, "mean of all atoms": 0.03}, "moments_muB": {"cell": 0.0, "Ge16": -0.53, "Ge9": 0.52}, "gap_eV": {"r²SCAN+rVV10": 0.64, "HSE06-D3(BJ)": 0.95}, "dipole_e_Å": -0.13}]}, "structures": {"about": "Positions in Å of the reacting groups and the atoms that hold them, with the vacuum along +z. The slab is periodic in its plane, so two bonded atoms may be printed a cell apart. The minima and saddles are r²SCAN+rVV10's.", "the path's start": "Ge9 0.59 7.89 15.86; Ge10 2.97 7.90 15.02; Ge11 8.76 7.86 15.56; Ge15 8.90 11.91 15.03; Ge16 11.29 11.79 15.87; Ge22 3.86 5.79 14.22; Ge26 3.88 10.00 14.23; Ge27 7.98 9.89 14.04; Ge31 7.92 13.99 14.25; B146 7.71 9.43 16.25; H147 6.52 9.39 16.33; H148 8.37 10.17 16.94", "saddle 1": "Ge9 0.95 7.92 16.01; Ge10 3.71 7.97 15.33; Ge11 8.60 7.64 15.52; Ge15 8.87 11.90 15.05; Ge16 11.24 11.80 15.87; Ge22 3.93 5.85 14.17; Ge26 3.84 10.01 14.06; Ge27 7.77 9.89 14.18; Ge31 7.93 13.96 14.21; B146 7.15 8.88 16.01; H147 5.25 8.16 16.03; H148 6.77 9.58 16.89", "saddle 2": "Ge9 0.61 7.89 15.91; Ge10 3.16 7.88 15.48; Ge11 8.84 7.78 15.52; Ge15 8.94 11.72 15.11; Ge16 11.35 11.77 15.90; Ge22 3.81 5.86 14.27; Ge26 3.79 9.91 14.26; Ge27 7.91 9.80 13.87; Ge31 7.97 13.80 14.21; B146 7.81 9.42 15.90; H147 3.88 7.90 16.84; H148 7.00 9.86 16.65", "the path's end": "Ge9 0.83 7.88 15.49; Ge10 3.34 7.88 15.40; Ge11 8.70 8.09 15.60; Ge15 8.60 11.66 15.55; Ge16 11.09 11.78 15.43; Ge22 3.84 5.81 14.22; Ge26 3.88 9.95 14.22; Ge27 8.00 9.85 13.83; Ge31 7.96 13.79 14.34; B146 7.74 9.86 15.99; H147 3.85 7.89 16.86; H148 6.56 9.83 16.21"}, "notes_on_the_results": {"doubts": ["A further relaxation, which began with an unpaired electron on each lone dangling bond, lowered the path's end by 0.33 eV in r²SCAN+rVV10, and the values use that form. The way to it wasn't calculated, and any other state with two such bonds may be too high by about as much.", "As relaxed, the surface differs from the surface as it was built and described: it has gained 1 Ge–B bond."]}, "run_times": ["relaxations with the learned potential PET-MAD and D3(BJ) (148 atoms): 65 s on 8 vCPUs (Intel Xeon).", "r²SCAN+rVV10 relaxation in our DFT code, with the learned potential PET-MAD choosing the steps, 8 runs (148 to 150 atoms): 148 to 1,606 s each on 16 vCPUs (AMD EPYC, Intel Xeon).", "r²SCAN+rVV10 single point in our DFT code, with a search for lower electronic states, 12 runs (148 atoms): 271 to 1,411 s each on 16 vCPUs (AMD EPYC, AMD EPYC 9755, Intel Xeon).", "search for the step's paths with the learned potential PET-MAD and D3(BJ) (148 atoms): 5,070 s on 16 vCPUs (AMD EPYC).", "r²SCAN+rVV10 search for saddles and their ends in our DFT code, with the learned potential PET-MAD choosing the steps (148 atoms): 12,714 s on 16 vCPUs (Intel Xeon).", "rev-vdW-DF2 single point in our DFT code, with a search for lower electronic states, 2 runs (148 atoms): 305 to 434 s each on 16 vCPUs (AMD EPYC 9755, Intel Xeon).", "RPBE single point in our DFT code, with a search for lower electronic states, 2 runs (148 atoms): 162 to 395 s each on 16 vCPUs (AMD EPYC, Intel Xeon).", "a run of our DFT code that needed more memory (148 atoms): 1,335 s on 16 vCPUs (Intel Xeon).", "HSE06-D3(BJ) single point in our DFT code, with a search for lower electronic states (148 atoms): 1,811 s on 32 vCPUs (AMD EPYC 9755).", "rev-vdW-DF2 single points on 3 structures in our DFT code, with a search for lower electronic states (148 atoms): 2,124 s on 16 vCPUs (Intel Xeon).", "RPBE single points on 3 structures in our DFT code, with a search for lower electronic states (148 atoms): 1,133 s on 16 vCPUs (Intel Xeon).", "HSE06-D3(BJ) single points on 3 structures in our DFT code, with a search for lower electronic states (148 atoms): 149 s on one H100.", "r²SCAN+rVV10 force constants by finite differences in our DFT code, 4 runs (148 atoms): 1,629 to 16,071 s each on 16 vCPUs (AMD EPYC, Intel Xeon).", "search for the lowest product with the learned potential PET-MAD and D3(BJ) (148 atoms): 715 s on 16 vCPUs (AMD EPYC).", "HSE06-D3(BJ) single point in our DFT code, with a search for lower electronic states (148 atoms): 47 s on one H100."]}